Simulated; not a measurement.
{"step": "CH2C(CH)CH2O* → CH2C(C)CH2O* + H*", "face": "Ru(10-15)", "about": "Part of a network of reactions for the thermal atomic layer deposition of Ru on itself. The slab was cut from the crystal at rev-vdW-DF2's lattice (a = 2.711, c = 4.276 Å), and is 7.2 Å thick, with its lowest 50% of atoms held. It has narrow (0001) terraces, between steps of both close-packed sorts. In rev-vdW-DF2's tests of this slab with Cl, CO and an adatom, a finer k-mesh than the energies' moved an energy of adsorption by up to 0.01 eV (0.6%), a wider cell (where the site was the same) by 0.01 eV (0.6%), and more held layers by 0.13 eV (7.0%), where the percentages are of those energies' mean size.", "method": "Plane-wave PAW DFT in our DFT code. rev-vdW-DF2 made the structures and vibrations, from starts that learned potentials proposed, and r²SCAN+rVV10, optB88-vdW and RPBE are single points on those structures. optB88-vdW is close kin to rev-vdW-DF2, so their agreement shows little, and RPBE has no dispersion, so it binds large fragments too weakly. A star marks what is adsorbed. Each fragment is alone in its cell on a clean face, where a film that grows is crowded and rough. Energies are electronic, with no zero-point energy unless they say so. The slab is Ru80, with its lowest 40 atoms held, in a cell of 1.35 nm² by 22.5 Å, with a dipole correction. Its k-mesh is 2×2 shifted for structures and 3×3 for energies, which are extrapolated from a Gaussian smearing of 0.2 eV. Each energy had a search for lower electronic states. rev-vdW-DF2's also tested for a magnet, and the other methods have spin only where it found one. Wavenumbers are with the slab held still, so by the reduced mass the stretch of a bond to one of its atoms is too low, by up to about half where that atom is much the lighter. Reactants and products are each at their lowest found, and apart, from runs that aren't among those timed here. Atoms count as bonded within 1.22 times the sum of their covalent radii plus 0.1 Å, and hollows of different stacking aren't told apart.", "search": "The learned potential PET-MAD began 18 scans and 40 guesses with the bonds half made, and refined the lowest, which it also tried at 24 other places. Another learned potential climbed from 32 copies of the lowest tops. DFT tried 4 of the lowest paths, and a lower one may exist. Moves between sites and conformers are taken to be faster than the step. One calculator jumped between all these structures, which is the likely cause of any warning on its trajectory's energy.", "known_errors": ["Against 15 barriers of small molecules on Ru, Rh, Ir and NiAl, derived from measurements (three are those of functionals that match molecular beams, one of them RPBE), the mean absolute error was 0.41 eV (46% of the mean size) in rev-vdW-DF2, 0.50 (55%) in r²SCAN+rVV10, 0.35 (39%) in optB88-vdW and 0.16 (18%) in RPBE. On average rev-vdW-DF2 put the 7 from the gas 0.56 eV (77%) too low, the 5 splittings on the surface 0.29 eV (31%) too low and the 3 recombinations 0.28 eV (22%) too high. In rev-vdW-DF2, 29 differences between them of over 0.2 eV (0.87 on average) were 58% off, and 86% had the right sign. So rev-vdW-DF2 missed our pass mark (0.2 eV and 25%, with differences under 50% off and 85% right in sign). RPBE met it. Trends between faces are barely tested. No measured case had a halogen, a precursor or a large ligand, or was on Mo or a silicide.", "A random 162 steps were searched again on PET-MAD alone, about three times as hard and from another seed. In rev-vdW-DF2 its top was over 0.1 eV lower (about 14% of a typical barrier) in 24, and that much higher in 11. Only 10 of the lower ones were converged saddles that lead to the products, and those were at most 0.5 eV lower.", "As a test of the program alone, VASP made r²SCAN+rVV10 single points on the same structures for 1099 steps of smaller fragments without spin. Its barriers differed from our DFT code's by a mean 0.004 eV (0.6% of their mean size), and by at most 0.03."], "outcome": "The top is a saddle that was converged on DFT's forces, with a negative curvature along its mode. DFT relaxations from its two sides gave the structures before and after it. Those could stop at 0.05 eV/Å, so either may be a shelf and no true minimum.", "top_above_the_reactants_eV": {"rev-vdW-DF2": 0.1, "r²SCAN+rVV10": 0.11, "optB88-vdW": 0.14, "RPBE": 0.07, "range": "0.07 eV, 67% of their mean size (0.04 eV without RPBE)"}, "reaction_energy_eV": {"rev-vdW-DF2": -0.72, "r²SCAN+rVV10": -0.75, "optB88-vdW": -0.73, "RPBE": -0.85, "range": "0.13 eV, 17% of their mean size (0.03 eV without RPBE)", "signs": "agree"}, "rates": {"about": "By transition-state theory, at kT/h over the highest in free energy of the top and the two sides, with no tunnelling, diffusion or count of equivalent paths. Where two fragments meet, a constant is per site, and is to be multiplied by both coverages. The adsorbate's atoms vibrate harmonically on a rigid slab, with imaginary modes and those under 50 cm⁻¹ raised to that, which understates the entropy of what is loosely bound.", "°C": [200, 300, 400], "forward": {"rev-vdW-DF2_zero_point_change_to_the_top_eV": -0.11, "rev-vdW-DF2_prefactor_over_the_top_at_300_°C_per_s": "1.5e+13", "log10_rate_constant_per_s": {"rev-vdW-DF2": [13.0, 13.1, 13.1], "r²SCAN+rVV10": [13.0, 13.1, 13.1], "optB88-vdW": [12.7, 12.9, 13.0], "RPBE": [13.0, 13.1, 13.1], "range": [0.3, 0.2, 0.1], "range_without_RPBE": [0.3, 0.2, 0.1]}}, "backward": {"rev-vdW-DF2_zero_point_change_to_the_top_eV": -0.04, "rev-vdW-DF2_prefactor_over_the_top_at_300_°C_per_s": "5.6e+12", "log10_rate_constant_per_s": {"rev-vdW-DF2": [4.2, 5.7, 6.8], "r²SCAN+rVV10": [3.9, 5.4, 6.5], "optB88-vdW": [3.8, 5.4, 6.5], "RPBE": [2.8, 4.6, 5.8], "range": [1.4, 1.1, 1.0], "range_without_RPBE": [0.4, 0.3, 0.3]}}}, "in_rev-vdW-DF2": {"apart": {"CH2C(CH)CH2O*": "C to 3 Ru; H to 1 Ru; C to 1 Ru; C to 2 Ru; O to 2 Ru", "CH2C(C)CH2O*": "C to 3 Ru; C to 1 Ru (×2); O to 1 Ru", "H*": "H to 2 Ru"}, "along_the_path": {"before": {"eV_against_the_top_on_the_structures_mesh": -0.02, "parting_C1–H2_Å": 1.27, "bonded": "C to 3 Ru; H to 1 Ru; C to 1 Ru (×2); O to 2 Ru"}, "top": {"eV_against_the_top_on_the_structures_mesh": 0.0, "parting_C1–H2_Å": 1.44, "bonded": "C to 3 Ru; H to 1 Ru; C to 1 Ru (×2); O to 2 Ru"}, "after": {"eV_against_the_top_on_the_structures_mesh": -0.77, "parting_C1–H2_Å": 3.24, "bonded": "C to 3 Ru; H to 3 Ru; C to 1 Ru (×2); O to 2 Ru"}}, "at_the_top": {"bonds_to_the_slab_Å": {"C1–Ru(s)": [2.08, 2.08, 2.08], "H2–Ru(s)": [1.69], "C3–Ru(s)": [2.29], "C4–Ru(s)": [2.12], "O10–Ru(s)": [2.02, 2.29]}, "own_bonds_Å": {"C1–C3": 1.48, "C3–C4": 1.47, "C3–C7": 1.55, "C7–O10": 1.44}, "bader_charge_e": -1.14, "bader_charges_e": {"C1": -0.46, "C3": -0.11, "C4": -0.18, "C7": 0.47, "O10": -0.97}, "work_function_eV": {"clean": 4.87, "with_it": 4.65}, "d_band_centre_of_the_bonded_atoms_when_clean_eV": -1.43, "largest_move_of_a_slab_atom_Å": 0.12, "wavenumbers_cm-1": "566i 83 168 223 244 315 360 387 414 468 490 542 584 644 797 879 909 917 988 1120 1152 1231 1281 1378 1406 1808 2879 2944 2949 3028", "structure_Å": "C1 0.00 0.00 0.04; H2 -1.19 -0.17 0.84; C3 0.96 0.34 1.11; C4 1.71 -0.79 1.69; H5 2.36 -0.54 2.54; H6 1.12 -1.71 1.84; C7 0.77 1.66 1.90; H8 -0.23 2.08 1.67; H9 0.86 1.50 2.99; O10 1.80 2.60 1.51; Ru(s) 0.47 -1.40 -1.43; Ru(s) 0.17 1.37 -1.51; Ru(s) -1.93 -0.25 -0.68; Ru(s) 2.45 1.58 -0.11; Ru(s) 2.80 -1.11 -0.10; Ru(s) 2.12 4.21 -0.09"}}, "run_times": ["a search for a fragment's poses with the learned potential PET-MAD (90 atoms): 550 s on 16 vCPUs (AMD EPYC).", "a search for a step's saddles with the learned potential PET-MAD (90 atoms): 681 s on 16 vCPUs (Intel Xeon).", "rev-vdW-DF2 search for a saddle and its ends in our DFT code, with the learned potential PET-MAD choosing the steps, 2 runs (90 atoms): 393 to 1,809 s each on 16 vCPUs (AMD EPYC, Intel Xeon).", "rev-vdW-DF2 relaxation of a slab in our DFT code (80 atoms): 45 s on 16 vCPUs (AMD EPYC).", "rev-vdW-DF2 single point on a slab in our DFT code, with a search for lower electronic states, 3 runs (80 to 90 atoms): 29 to 626 s each on 16 vCPUs (AMD EPYC, Intel Xeon).", "r²SCAN+rVV10 single point on a slab in our DFT code, with a search for lower electronic states, 2 runs (80 to 90 atoms): 156 to 313 s each on 16 vCPUs (AMD EPYC, Intel Xeon).", "optB88-vdW single point on a slab in our DFT code, with a search for lower electronic states, 2 runs (80 to 90 atoms): 54 to 61 s each on 16 vCPUs (AMD EPYC).", "RPBE single point on a slab in our DFT code, with a search for lower electronic states, 2 runs (80 to 90 atoms): 37 to 109 s each on 16 vCPUs (AMD EPYC, Intel Xeon).", "searches for saddles and their ends with a learned potential, and not DFT (90 atoms): 19 s on one shared H100.", "rev-vdW-DF2 force constants of an adsorbate by finite differences in our DFT code, 2 runs (90 atoms): 729 to 768 s each on 16 vCPUs (AMD EPYC)."]}